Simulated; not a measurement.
{"formula": "PrFe2Si2", "space_group": "I4/mmm", "property": "relaxed structure and formation energy", "method": {"name": "r²SCAN", "program": "our DFT code", "known_error": "On magnetic metals in our tests, it missed measured formation enthalpies by 0.08 eV per atom and volumes by 2% on average. Its competing phases and elements may have used one too. Put on one zero, their energies agreed within 0.13 meV per atom in nine of ten, but about one magnetic run in fifty ended in another state."}, "notes": ["A learned potential took the relaxation's first steps, and DFT finished it. No distortion of lower symmetry was looked for, except any that an order of spins or orbitals brings, so the crystal may be unstable against one.", "The hull is built from a list of measured and predicted phases of these elements, in the same method. Most of those were relaxed by a learned potential and then loosely by DFT, which in a few left the potential's cell as it was.", "The states at the Fermi level are averaged over about 0.1 eV.", "The formation energy is relative to double hcp Pr, ferromagnetic bcc Fe and diamond Si.", "Our list of phases has no other structure of this formula, so none was compared.", "Pr is calculated as trivalent, with its 4f electrons held in the core, so their moment and levels are left out. Its PAW file is pslibrary's, regenerated with an added f projector that was set by agreement with VASP.", "Holding 4f in the core leaves false steps in formation energy from one lanthanide to the next. The energy above the hull mostly cancels these steps. r²SCAN puts the magnetic metals Cr, Fe and Co too low in energy beside many of their compounds, so one that has been made can seem unstable, most of all where that element is among its competing phases. In our tests, the formation energies of CoSb, Co₂P, Zr₂Co, HfCo₂, FeGe, FeSi and Cr₃Si lay about 0.1 to 0.2 eV per atom above measured ones, but those of Pt's alloys with Cr or Fe (CrPt₃, FePt, FePt₃ and Fe₃Pt) lay about as far below. A frozen 4f shell overstates the lanthanides' contraction. In our r²SCAN tests against measured cells, insulators' volumes were typically 2% too large with Pr or Nd and 1 to 2% too small with Dy to Tm, against 0.5% too large with Y, La or Lu.", "r²SCAN can give a metal moments that are too large, or that the real one lacks, and can choose the wrong order."], "structure": {"cell": {"a": 3.986, "c": 10.545}, "sites": [["Pr", "2a", 0, 0, 0], ["Fe", "4d", 0, 0.5, 0.25], ["Si", "4e", 0, 0, 0.3811]], "relaxed_in": "r²SCAN", "before_relaxation": {"source": "a measured one from the Crystallography Open Database", "space_group": "I4/mmm", "cell": {"a": 4.021, "c": 10.026}, "sites": [["Pr", "2a", 0, 0, 0], ["Fe", "4d", 0, 0.5, 0.25], ["Si", "4e", 0, 0, 0.3648]]}}, "values": {"formation_energy_eV_per_atom": -0.496, "energy_above_hull_meV_per_atom": 9, "band_gap_eV": 0.0, "states_at_fermi_level_per_eV_per_atom": 0.3, "unenhanced_sommerfeld_coefficient_mJ_per_K2_per_mol_of_atoms": 0.71, "density_g_per_cm3": 6.12, "volume_Å3_per_atom": 16.75, "magnetic_order_without_4f_moments": "ferromagnetic", "kind_of_order_is_decided_in_this_method": true, "net_moment_without_4f_moments_μB_per_formula_unit": 5.11, "dimensions_of_bonding": 3, "is_polar": false, "nearest_neighbours_Å": {"Fe–Si": 2.43, "Pr–Si": 3.08}, "neighbours": {"Pr": "8 Si at 3.08 Å and 8 Fe at 3.30 Å", "Fe": "4 Si at 2.43 Å, 4 Fe at 2.82 Å and 4 Pr at 3.30 Å", "Si": "4 Fe at 2.43 Å, 1 Si at 2.51 Å and 4 Pr at 3.08 Å"}, "shortest_distances_of_other_pairs_Å": {"Pr–Pr": 3.99}, "lowest_mixture_of_other_formulas": [{"formula": "PrFe3Si2", "space_group": "P6_3/mmc", "share_of_atoms": 0.6, "formation_energy_eV_per_atom": -0.459, "structure_is_from": "Alexandria"}, {"formula": "PrFeSi2", "space_group": "P2_1/m", "share_of_atoms": 0.4, "formation_energy_eV_per_atom": -0.575, "structure_is_by_analogy": true}], "energy_above_that_mixture_meV_per_atom": 9}, "measured": ["Measured at an unlisted temperature: a = 4.021 Å and c = 10.026 Å (Malaman et al., Physical Review B 47, 8681, 1993; COD 1527752). The relaxed volume is 3.4% larger. In the measured cell, the relaxed fractional coordinates put every atom within 0.17 Å of its measured place. One Si atom's nearest Si in the measured crystal lies at 2.71 Å, and in the relaxed one those two lie 2.51 Å apart. One Fe atom's 4 nearest Si in the measured crystal lie at a mean of 2.32 Å, and in the relaxed one the same atoms lie at a mean of 2.43 Å. Either the calculation or the measurement may be at fault, since published coordinates are often much less sure than the cell.", "The measured Néel temperature of its Pr atoms is 7.7 K, from the specific heat (quoted by Szytuła, Materials Science-Poland, 2007). The calculation holds the 4f electrons of Pr in the core, and so leaves out their moments.", "Measured: volume 16.21 Å³/atom (diffraction)."], "notes_on_the_results": {"notes": ["The PrFeSi₂ in the mixture lies 2 meV per atom below a measured form, which is in space group Cmcm (COD 1008440)."]}, "run_times": {"relaxation_and_ground_state": ["The learned potential PET-OMat, first guess at the structure, which DFT may not use (5 atoms): 15 s on 4 vCPUs (Intel Xeon).", "Our DFT code, r²SCAN single point, 22 runs: from 5 s (5 atoms, 576 k-points, light settings) to 22 s (10 atoms, 288 k-points, spin-polarised, light settings) on 4 vCPUs (AMD EPYC), summing to 4.5 min.", "Our DFT code, r²SCAN single point, 5 runs (spin-polarised): from 10 s (10 atoms, 288 k-points, light settings) to 16 s (10 atoms, 560 k-points) on 16 vCPUs (AMD EPYC), summing to 63 s.", "Our DFT code, r²SCAN relaxation, 4 runs (5 atoms, 512 k-points, spin-polarised): from 16 s (7 steps) to 21 s (6 steps) on 4 vCPUs (AMD EPYC), summing to 71 s.", "Our DFT code, r²SCAN relaxation, 2 runs (10 atoms, 240 k-points, spin-polarised, 7 steps): 15 to 16 s each on 16 vCPUs (AMD EPYC).", "Our DFT code, r²SCAN single point (5 atoms, 512 k-points, spin-polarised, light settings): 18 s on 4 vCPUs (AMD EPYC).", "Our DFT code, r²SCAN single point with band energies (5 atoms, 1,125 k-points, bands at 284 k-points, spin-polarised): 8 s on 16 vCPUs (AMD EPYC).", "Together these used 52 vCPU-minutes."]}}